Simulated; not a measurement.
{"formula": "Ag3TeS", "space_group": "R-3", "property": "relaxed structure and formation energy", "method": {"name": "r²SCAN", "program": "dft", "known_error": "On compounds other than oxides and halides in our tests, it missed measured formation enthalpies by 0.06 eV per atom and volumes by 1.6% on average. Its competing phases and elements may have used any of our builds. Put on one zero, their energies agreed within 0.13 meV per atom in nine of ten, but about one magnetic run in fifty ended in another state."}, "notes": ["A learned potential took the relaxation's first steps, and DFT finished it. No distortion of lower symmetry was looked for, except any that an order of spins or orbitals brings, so the crystal may be unstable against one.", "The values with spin–orbit coupling rest on a further run, with no atom moved. All the others leave it out.", "The hull is built from a list of measured and predicted phases of these elements, in the same method. Most of those were relaxed by a learned potential and then loosely by DFT, which in a few left the potential's cell as it was.", "In our tests the cohesive energies of 22 transition metals missed by 0.4 eV per atom on average, and a compound carries its elements' errors in proportion.", "The states at the Fermi level are averaged over about 0.1 eV.", "The formation energy is relative to fcc Ag, trigonal Te and orthorhombic S₈."], "structure": {"cell": {"a": 6.783, "c": 16.428}, "sites": [["Ag", "18f", 0.0307, 0.254, 0.0723], ["Te", "6c", 0, 0, 0.231], ["S", "6c", 0, 0, 0.4365]], "relaxed_in": "r²SCAN", "before_relaxation": {"source": "a calculated one from the Alexandria database", "space_group": "R-3", "cell": {"a": 6.846, "c": 16.395}, "sites": [["Ag", "18f", 0.0302, 0.2555, 0.0736], ["Te", "6c", 0, 0, 0.2314], ["S", "6c", 0, 0, 0.436]]}}, "values": {"formation_energy_eV_per_atom": -0.007, "energy_above_hull_meV_per_atom": 100, "cohesive_energy_eV_per_atom": 2.77, "band_gap_eV": 0.0, "states_at_fermi_level_per_eV_per_atom": 0.55, "unenhanced_sommerfeld_coefficient_mJ_per_K2_per_mol_of_atoms": 1.29, "density_g_per_cm3": 7.36, "volume_Å3_per_atom": 21.82, "magnetic_order": "none", "formation_energy_with_spin_orbit_eV_per_atom": -0.009, "band_gap_with_spin_orbit_eV": 0.0, "states_at_fermi_level_with_spin_orbit_per_eV_per_atom": 0.57, "dimensions_of_bonding": 3, "is_polar": false, "nearest_neighbours_Å": {"S–S": 2.08, "Ag–S": 2.56, "Ag–Te": 2.82}, "neighbours": {"Ag": "1 S at 2.56 Å, 2 Te at 2.82 and 3.07 Å and 4 Ag (2 at 2.82 and 2 at 2.88 Å)", "Te": "6 Ag (3 at 2.82 and 3 at 3.07 Å)", "S": "1 S at 2.08 Å and 3 Ag at 2.56 Å"}, "lowest_mixture_of_other_formulas": [{"formula": "Ag2Te", "space_group": "P2_1/c", "share_of_atoms": 0.5, "formation_energy_eV_per_atom": -0.103, "structure_is_from": "our own calculations"}, {"formula": "Ag2S", "space_group": "Cmcm", "share_of_atoms": 0.3, "formation_energy_eV_per_atom": -0.125, "structure_is_from": "the Materials Project"}, {"formula": "Ag2TeS3", "space_group": "Cc", "share_of_atoms": 0.2, "formation_energy_eV_per_atom": -0.09, "structure_is_from": "the Materials Project"}], "energy_above_that_mixture_meV_per_atom": 100}, "notes_on_the_results": {"notes": ["Through its 2 Te and 1 S, Ag shares an edge with 1 Ag, and corners with 10 Ag (Ag–Te/S–Ag 55 to 132°).", "Another structure of this formula, one from Alexandria in space group P-1, lies 40 meV per atom below the crystal. That structure has a formation energy of −0.047 eV per atom and 23.2 Å³ per atom, and is listed with 10 atoms in its primitive cell. On its own mesh of k-points, that structure's gap is zero in r²SCAN.", "No lower state came from starting with parallel or opposed spins."]}, "run_times": {"relaxation_and_ground_state": ["The learned potential PET-MAD, first guess at the structure, which DFT may not use (10 atoms): 18 s on 4 vCPUs (Intel Xeon).", "r²SCAN single point, 7 runs (10 atoms): from 15 s (162 k-points, light settings) to 58 s (162 k-points, spin-polarised, light settings) on 4 vCPUs (Intel Xeon), summing to 3.4 min.", "r²SCAN single point, 5 runs: from 7 s (20 atoms, 81 k-points, spin-polarised, light settings) to 67 s (20 atoms, 108 k-points, spin-polarised, light settings) on 16 vCPUs, summing to 2.0 min.", "r²SCAN relaxation (10 atoms, 6×6×6 k-mesh, 6 steps): 7 s on 16 vCPUs (AMD EPYC).", "r²SCAN single point with band energies (10 atoms, 6×6×6 k-mesh, bands at 172 k-points): 16 s on 16 vCPUs (Intel Xeon).", "r²SCAN single point with density of states (10 atoms, 98 k-points, 784-point k-mesh for the density of states): 6 s on 16 vCPUs (AMD EPYC).", "r²SCAN+SOC single point with density of states (10 atoms, 98 k-points, 784-point k-mesh for the density of states): 55 s on 16 vCPUs (Intel Xeon).", "Together these used 70 vCPU-minutes."]}}